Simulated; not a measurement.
{"title": "Si₂H₆(g) → SiH₃* + SiH₃*, at neighbouring atoms of two dimers in one row (bare Ge and bare Ge) on otherwise H-covered Si(001)-2×1", "sort": "dissociative adsorption", "process": "epitaxy on Si from the vapour, or its doping, pretreatment or contamination", "equation": "Si₂H₆(g) → SiH₃* + SiH₃*", "surface": "H-covered Si(001)-2×1: rows of dimers, eight to a cell. Each dangling bond bears H, except at the reacting site. The site is neighbouring atoms of two dimers in one row (Ge and Ge), which are bare. What it costs to uncover a site isn't counted. In the equation, * marks a group on the surface.", "molecules": ["disilane"], "series": [{"series": "dissociative adsorption, as the site's atoms change (reaction: Si₂H₆(g) → SiH₃* + SiH₃*; crystal: Si; face: (001)-2×1; cover of the other sites: H; site: neighbouring atoms of two dimers in one row)", "what_changes": "the site's atoms", "here": "at neighbouring atoms of two dimers in one row (bare Ge and bare Ge)"}, {"series": "dissociative adsorption, as the site changes (reaction: Si₂H₆(g) → SiH₃* + SiH₃*; crystal: Si; face: (001)-2×1; cover of the other sites: H; site's atoms: Ge and Ge)", "what_changes": "the site", "here": "at neighbouring atoms of two dimers in one row (bare Ge and bare Ge)"}, {"series": "dissociative adsorption, as the reaction changes (crystal: Si; face: (001)-2×1; cover of the other sites: H; at neighbouring atoms of two dimers in one row (bare Ge and bare Ge))", "what_changes": "the reaction", "here": "Si₂H₆(g) → SiH₃* + SiH₃*"}], "method": {"slab": "The slab has 7 atomic layers, and was built at the bulk's r²SCAN+rVV10 lattice constants. Its lowest two layers are held, as is the underside's ending of H. The top's reconstruction and cover were chosen, and weren't tested against others. For this record DFT relaxed all but the 64 held atoms of the slab's 158 (Ge₂Si₁₁₀H₄₆), in a periodic cell of 15.37 by 15.37 Å at 90° (2.36 nm²) that is 27.5 Å high.", "dft": "Plane-wave PAW DFT in our DFT code, with a cutoff of 510 eV (around which the plane waves fade out), the single k-point (0.25, 0.25), Gaussian smearing of 0.02 eV and a dipole correction. Each gas is one molecule in a box, at the same cutoff. Structures were converged on r²SCAN+rVV10's own forces, to 0.03 eV/Å unless a doubt says otherwise, by our optimiser, in which a learned potential only chooses the next point. Each energy is then a single point with a search for lower electronic states, magnetic ones included. The values in HSE06-D3(BJ), rev-vdW-DF2 and RPBE are such single points on r²SCAN+rVV10's structures, and not those methods' own minima or saddles. RPBE has no dispersion term, so can put a state that dispersion binds, as it does a large adsorbed molecule, far too high.", "search": "Paths were searched with the potential PET-MAD (PET-MAD-S 1.6, learned from r²SCAN without spin), with D3(BJ) added. From 2 choices of reacting atoms it relaxed 111 poses with the bonds half made, tried to climb from 21 of them to saddles, and drove the bonds from 10 other starts, and found 13 paths, repeats included. DFT puts this surface lowest with opposed spins on its two bare atoms, but the potential knows no spin and searched on the closed shell's structure, so a radical's route could have been missed. 3 of the lowest paths were then tried in DFT. The record gives one that runs downhill from the gas if there is one, and otherwise the lowest, preferring those without side reactions. Each saddle has a negative curvature in DFT, and was followed down on both sides. A lower path, or another reaction altogether, may exist. Any barrier between the gas and the path's start wasn't searched for in DFT.", "zero_point_terms": "They are harmonic, from the vibrations of 17 atoms at and around the reacting bonds, with all the others held. Each is for r²SCAN+rVV10's own states, and needn't suit a method whose value is between others."}, "known_errors": ["This sort of step missed our check against measurements. Against 3 measured activation energies of hydrides' and HCl's sticking on Si(001) and Ge(001), with zero-point terms added and the lowest of our mechanisms for each, r²SCAN+rVV10 was off by 0.33 eV on average (98% of their mean size), and too low in each. On the same structures the error was 0.26 eV (77%) in HSE06-D3(BJ), 0.21 eV (62%) in rev-vdW-DF2, 0.19 eV (57%) in RPBE. An apparent activation energy of sticking is only a rough measure of the saddle's energy from the gas.", "In 94 random steps of this kind, a second search with two to four times the tries found a path more than 0.1 eV lower, or one with no barrier, in 6, where barriers averaged 1.0 eV. Six slower ones hadn't ended, and neither search can find a mechanism that wasn't among its routes.", "On our structures, mostly of non-metals, VASP's single points repeated 133 of r²SCAN+rVV10's barriers to 0.008 eV on average (1% of their mean size), and 159 reaction energies to 0.012 eV (1%). A finer k-mesh moved such values by under 0.01 eV on average (under 1%), and by 0.17 eV at most.", "Energies are electronic ones, extrapolated to no smearing, with no zero-point, thermal or entropy terms and no spin–orbit coupling. They hold for this slab and coverage, and the slab's size wasn't varied for this case."], "reacting_bonds": {"site_and_mechanism": "SiH₃ goes to a surface Ge atom and SiH₃ to the other", "bonds_to_form": ["Si159–Ge11", "Si160–Ge15"], "bonds_to_break": ["Si159–Si160"]}, "outcome": "One saddle was found on the path.", "values": [{"quantity": "barrier", "definition": "The energy of the saddle less that of the adsorbed complex. The path itself starts 0.04 eV above the latter, and no barrier between those two was calculated.", "eV": {"r²SCAN+rVV10": 0.31, "HSE06-D3(BJ)": 0.38, "rev-vdW-DF2": 0.24, "RPBE": 0.27}, "agreement": "The slab's 3 methods with dispersion span 0.14 eV, or 45% of r²SCAN+rVV10's value.", "zero_point_term_to_add_eV": {"r²SCAN+rVV10": 0.0}}, {"quantity": "saddle's energy from the gas", "definition": "The energy of the saddle less that of the reactants apart. It's negative where the saddle lies below the gas's level.", "eV": {"r²SCAN+rVV10": -0.12, "HSE06-D3(BJ)": -0.26, "rev-vdW-DF2": -0.22, "RPBE": 0.59}, "agreement": "The slab's 3 methods with dispersion agree on the sign, and span 0.14 eV, or 117% of r²SCAN+rVV10's value. RPBE, without dispersion, has the opposite sign to r²SCAN+rVV10.", "zero_point_term_to_add_eV": {"r²SCAN+rVV10": 0.03}}, {"quantity": "reverse barrier", "definition": "The energy of the saddle less that of the path's end.", "eV": {"r²SCAN+rVV10": 2.29, "HSE06-D3(BJ)": 2.4, "rev-vdW-DF2": 2.08, "RPBE": 2.23}, "agreement": "The slab's 3 methods with dispersion span 0.32 eV, or 14% of r²SCAN+rVV10's value.", "zero_point_term_to_add_eV": {"r²SCAN+rVV10": -0.02}}, {"quantity": "largest rise", "definition": "Each method's own largest rise from one state to a later one, between the reactants and the products, among the states that it calculated. In r²SCAN+rVV10 it's from the adsorbed complex to the saddle.", "eV": {"r²SCAN+rVV10": 0.31, "HSE06-D3(BJ)": 0.38, "rev-vdW-DF2": 0.24, "RPBE": 0.59}, "agreement": "The slab's 3 methods with dispersion span 0.14 eV, or 45% of r²SCAN+rVV10's value.", "zero_point_term_to_add_eV": {"r²SCAN+rVV10": 0.0}}, {"quantity": "adsorption energy", "definition": "The energy of the adsorbed complex less that of the reactants apart. It's negative where the gas binds, before it reacts. Only places near the reacting sites were searched.", "eV": {"r²SCAN+rVV10": -0.43, "HSE06-D3(BJ)": -0.64, "rev-vdW-DF2": -0.46, "RPBE": 0.33}, "agreement": "The slab's 3 methods with dispersion agree on the sign, and span 0.21 eV, or 49% of r²SCAN+rVV10's value. RPBE, without dispersion, has the opposite sign to r²SCAN+rVV10.", "zero_point_term_to_add_eV": {"r²SCAN+rVV10": 0.02}}, {"quantity": "reaction energy", "definition": "The energy of the path's end less that of the reactants apart. It's negative where the step releases energy. The product is the minimum in which this path ends, and may not be the lowest.", "eV": {"r²SCAN+rVV10": -2.41, "HSE06-D3(BJ)": -2.65, "rev-vdW-DF2": -2.3, "RPBE": -1.64}, "agreement": "The slab's 3 methods with dispersion agree on the sign, and span 0.35 eV, or 15% of r²SCAN+rVV10's value. RPBE, without dispersion, has the same sign as r²SCAN+rVV10.", "zero_point_term_to_add_eV": {"r²SCAN+rVV10": 0.05}}], "rate_constants": {"about": "log₁₀ of rates in s⁻¹ over one saddle at one site, by harmonic transition-state theory. Each takes its method's energies, and r²SCAN+rVV10's quantum vibrations of the atoms that the zero-point terms cover, with those under 50 cm⁻¹ raised to that. The spread is that of the methods with dispersion. It isn't the whole error, since tunnelling, other paths, anharmonic motion and the other atoms' entropy are left out. None is given where a barrier is too low for the theory, or from a molecule that the method binds by under 3kT. They haven't been checked against measurements, and aren't rates of growth or etching.", "tables": [{"of": "From the gas over the saddle. It's for a free site and an ideal gas at 1 Torr, and holds while adsorbed molecules mostly desorb again. None is given where they would mostly fill the site.", "rates": [{"celsius": 400, "log10_per_second": {"r²SCAN+rVV10": 1.8, "HSE06-D3(BJ)": 2.8, "rev-vdW-DF2": 2.6, "RPBE": -3.5}, "spread_in_decades": 1.0}, {"celsius": 600, "log10_per_second": {"r²SCAN+rVV10": 1.8, "HSE06-D3(BJ)": 2.6, "rev-vdW-DF2": 2.4, "RPBE": -2.3}, "spread_in_decades": 0.8}, {"celsius": 800, "log10_per_second": {"r²SCAN+rVV10": 1.8, "HSE06-D3(BJ)": 2.5, "rev-vdW-DF2": 2.3, "RPBE": -1.5}, "spread_in_decades": 0.7}, {"celsius": 1000, "log10_per_second": {"r²SCAN+rVV10": 1.9, "HSE06-D3(BJ)": 2.4, "rev-vdW-DF2": 2.3, "RPBE": -1.0}, "spread_in_decades": 0.5}]}, {"of": "From the adsorbed complex over the saddle. The molecule can desorb instead, so this doesn't rank gases by how readily they react.", "rates": [{"celsius": 400, "log10_per_second": {"r²SCAN+rVV10": 9.1, "HSE06-D3(BJ)": 8.6, "rev-vdW-DF2": 9.6, "RPBE": null}, "spread_in_decades": 1.0}, {"celsius": 600, "log10_per_second": {"r²SCAN+rVV10": 9.6, "HSE06-D3(BJ)": 9.2, "rev-vdW-DF2": 10.0, "RPBE": null}, "spread_in_decades": 0.8}, {"celsius": 800, "log10_per_second": {"r²SCAN+rVV10": 10.0, "HSE06-D3(BJ)": 9.6, "rev-vdW-DF2": 10.3, "RPBE": null}, "spread_in_decades": 0.7}, {"celsius": 1000, "log10_per_second": {"r²SCAN+rVV10": 10.2, "HSE06-D3(BJ)": 9.9, "rev-vdW-DF2": 10.4, "RPBE": null}, "spread_in_decades": 0.5}]}, {"of": "Backwards from the path's end over the saddle.", "rates": [{"celsius": 400, "log10_per_second": {"r²SCAN+rVV10": -4.8, "HSE06-D3(BJ)": -5.6, "rev-vdW-DF2": -3.2, "RPBE": -4.3}, "spread_in_decades": 2.4}, {"celsius": 600, "log10_per_second": {"r²SCAN+rVV10": -0.9, "HSE06-D3(BJ)": -1.5, "rev-vdW-DF2": 0.3, "RPBE": -0.5}, "spread_in_decades": 1.8}, {"celsius": 800, "log10_per_second": {"r²SCAN+rVV10": 1.6, "HSE06-D3(BJ)": 1.1, "rev-vdW-DF2": 2.6, "RPBE": 1.8}, "spread_in_decades": 1.5}, {"celsius": 1000, "log10_per_second": {"r²SCAN+rVV10": 3.2, "HSE06-D3(BJ)": 2.8, "rev-vdW-DF2": 4.1, "RPBE": 3.5}, "spread_in_decades": 1.3}]}]}, "states": {"about": "All of these are r²SCAN+rVV10's, unless a key names another method. An atom's number is its place in the cell, and a bonded neighbour is any atom within about 1.3 times the sum of the covalent radii, which at a saddle can be a mere contact. Energies count from the surface before the step, with any arriving gas far away. An imaginary wavenumber is from DFT's curvature along a direction that the optimiser's model gave, so its size is a lower limit. Stiff vibrations are the harmonic ones above 1300 cm⁻¹, of the atoms around the reacting bonds alone. Bader's charges are left out where their basins were doubtful, and on a slab with covalent bonds between like atoms, where their signs can mislead. Löwdin's are on another scale, and are too positive by the electrons that their orbitals miss, as their mean shows. Atoms' moments are Hirshfeld's. A slab's gap and edges are those of the whole thin slab at its k-points, surface states and underside included, so they aren't the material's own. Those points omit Γ, so they can overstate even the slab's gap, and serve only to compare states. Where a molecule has no bound empty level, its LUMO is a state of its box. The dipole is the whole cell's, and is positive where its positive end is on top.", "in_order": [{"state": "the surface before the step", "is": "a minimum", "stiff_vibrations_per_cm": [2158, 2161], "bonded_neighbours_Å": {"Ge11": "Si27 2.38, Si23 2.39, Si12 2.46", "Ge15": "Si27 2.38, Si31 2.39, Si16 2.45"}, "loewdin_charges_e": {"Ge11": -0.05, "Ge15": -0.05, "mean of all atoms": 0.04}, "moments_muB": {"cell": 0.0, "Ge15": -0.51, "Ge11": 0.51}, "gap_eV": {"r²SCAN+rVV10": 1.06, "HSE06-D3(BJ)": 1.41}, "band_edges_from_the_vacuum_eV": {"r²SCAN+rVV10": {"highest_filled": -5.12, "lowest_empty": -4.06}, "HSE06-D3(BJ)": {"highest_filled": -5.27, "lowest_empty": -3.87}}, "dipole_e_Å": 0.19}, {"state": "the arriving gas", "is": "a molecule of Si₂H₆", "lengths_Å": {"Si159–Si160": 2.34}, "stiff_vibrations_per_cm": [2209, 2214, 2215, 2216, 2224, 2225], "bonded_neighbours_Å": {"Si159": "H164 1.48, H165 1.48, H166 1.48, Si160 2.34", "Si160": "H163 1.48, H162 1.48, H161 1.48, Si159 2.34"}, "loewdin_charges_e": {"Si159": 0.4, "Si160": 0.4, "mean of all atoms": 0.05}, "homo_lumo_gap_eV": {"r²SCAN+rVV10": 7.19, "HSE06-D3(BJ)": 7.45}}, {"state": "the adsorbed complex", "is": "a minimum off the path, the lowest that was found with the gas whole, which may lie at another site", "energy_eV": -0.43, "lengths_Å": {"Si159–Si160": 2.35, "Si159–Ge15": 3.49, "Si160–Ge15": 3.56}, "stiff_vibrations_per_cm": [2159, 2161, 2180, 2186, 2187, 2190, 2196, 2207], "bonded_neighbours_Å": {"Ge15": "Si27 2.38, Si31 2.39, Si16 2.45", "Si159": "H165 1.49, H166 1.49, H164 1.49, Si160 2.35", "Si160": "H162 1.49, H163 1.49, H161 1.49, Si159 2.35"}, "loewdin_charges_e": {"Ge15": -0.06, "Si159": 0.37, "Si160": 0.36, "mean of all atoms": 0.04}, "moments_muB": {"cell": 0.0, "Ge11": 0.47, "Ge15": -0.42}, "gap_eV": {"r²SCAN+rVV10": 0.99, "HSE06-D3(BJ)": 1.33}, "dipole_e_Å": 0.19}, {"state": "the path's start", "is": "a minimum", "energy_eV": -0.39, "lengths_Å": {"Si159–Ge11": 3.68, "Si160–Ge15": 3.7, "Si159–Si160": 2.34}}, {"state": "the saddle", "is": "a saddle", "energy_eV": -0.12, "lengths_Å": {"Si159–Ge11": 2.82, "Si160–Ge15": 2.92, "Si159–Si160": 2.41}, "angles_deg": {"Si160–Si159–Ge11": 82, "Si159–Si160–Ge15": 84}, "imaginary_wavenumber_per_cm": 101, "stiff_vibrations_per_cm": [2069, 2080, 2160, 2166, 2167, 2189, 2195, 2233], "bonded_neighbours_Å": {"Ge11": "Si27 2.37, Si23 2.41, Si12 2.46, Si159 2.82", "Ge15": "Si27 2.37, Si31 2.43, Si16 2.47, Si160 2.92", "Si159": "H166 1.49, H164 1.49, H165 1.51, Si160 2.41, Ge11 2.82", "Si160": "H163 1.48, H161 1.49, H162 1.51, Si159 2.41, Ge15 2.92"}, "loewdin_charges_e": {"Ge11": -0.04, "Ge15": -0.09, "Si159": 0.37, "Si160": 0.38, "mean of all atoms": 0.04}, "gap_eV": {"r²SCAN+rVV10": 1.15, "HSE06-D3(BJ)": 1.42}, "dipole_e_Å": 0.11}, {"state": "the path's end", "is": "a minimum", "energy_eV": -2.41, "lengths_Å": {"Si159–Ge11": 2.38, "Si160–Ge15": 2.37, "Si159–Si160": 4.09}, "stiff_vibrations_per_cm": [2150, 2157, 2197, 2202, 2207, 2216, 2217, 2221], "bonded_neighbours_Å": {"Ge11": "Si159 2.38, Si27 2.39, Si23 2.40, Si12 2.45", "Ge15": "Si160 2.37, Si27 2.39, Si31 2.40, Si16 2.45", "Si159": "H164 1.48, H165 1.49, H166 1.49, Ge11 2.38", "Si160": "H162 1.48, H161 1.49, H163 1.49, Ge15 2.37"}, "loewdin_charges_e": {"Ge11": -0.11, "Ge15": -0.11, "Si159": 0.43, "Si160": 0.43, "mean of all atoms": 0.04}, "gap_eV": {"r²SCAN+rVV10": 1.99, "HSE06-D3(BJ)": 2.44}, "dipole_e_Å": 0.23}]}, "structures": {"about": "Positions in Å of the reacting groups and the atoms that hold them, with the vacuum along +z. The slab is periodic in its plane, so two bonded atoms may be printed a cell apart. The minima and saddles are r²SCAN+rVV10's.", "the path's start": "Ge11 8.42 7.67 15.00; Si12 10.87 7.68 14.99; Ge15 8.41 11.55 15.00; Si16 10.86 11.54 14.99; Si23 7.78 5.73 13.75; Si27 7.76 9.61 13.78; Si31 7.78 13.49 13.75; Si159 6.14 9.06 17.53; Si160 8.23 9.82 18.27; H161 8.18 11.26 18.62; H162 8.59 9.06 19.49; H163 9.30 9.61 17.26; H164 6.09 7.57 17.53; H165 5.09 9.55 18.47; H166 5.80 9.55 16.17", "the saddle": "Ge11 8.40 7.76 14.97; Si12 10.86 7.69 14.99; Ge15 8.40 11.44 15.05; Si16 10.87 11.55 14.97; Si23 7.77 5.75 13.80; Si27 7.81 9.63 13.64; Si31 7.78 13.44 13.83; Si159 6.64 8.88 16.88; Si160 8.67 9.99 17.57; H161 8.58 11.31 18.26; H162 8.56 9.01 18.71; H163 10.00 9.72 17.00; H164 6.37 7.50 17.36; H165 6.03 9.71 17.98; H166 5.84 9.24 15.68", "the path's end": "Ge11 8.37 7.67 15.05; Si12 10.83 7.68 15.00; Ge15 8.39 11.54 15.04; Si16 10.84 11.53 14.98; Si23 7.80 5.74 13.75; Si27 7.79 9.61 13.76; Si31 7.80 13.48 13.76; Si159 7.29 7.60 17.17; Si160 7.70 11.66 17.30; H161 6.22 11.62 17.43; H162 8.30 10.54 18.07; H163 8.21 12.94 17.87; H164 8.26 7.72 18.29; H165 6.31 8.71 17.25; H166 6.56 6.31 17.29"}, "run_times": ["relaxations with the learned potential PET-MAD and D3(BJ) (158 atoms): 22 s on 8 vCPUs (Intel Xeon).", "r²SCAN+rVV10 relaxation in our DFT code, with the learned potential PET-MAD choosing the steps, 7 runs (158 to 166 atoms): 63 to 556 s each on 16 vCPUs (AMD EPYC, Intel Xeon).", "r²SCAN+rVV10 single point in our DFT code, with a search for lower electronic states, 10 runs (158 to 166 atoms): 145 to 374 s each on 16 vCPUs (AMD EPYC).", "search for the step's paths with the learned potential PET-MAD and D3(BJ) (166 atoms): 3,100 s on 16 vCPUs (Intel Xeon).", "r²SCAN+rVV10 relaxation of a molecule in our DFT code, with the learned potential PET-MAD choosing the steps (8 atoms): 16 s on 8 vCPUs (AMD EPYC).", "r²SCAN+rVV10 single point of a molecule in our DFT code, with a search for lower electronic states (8 atoms): 25 s on 8 vCPUs (AMD EPYC).", "r²SCAN+rVV10 search for saddles and their ends in our DFT code, with the learned potential PET-MAD choosing the steps (166 atoms): 2,494 s on 16 vCPUs (AMD EPYC).", "rev-vdW-DF2 single point of a molecule in our DFT code, with a search for lower electronic states (8 atoms): 11 s on 8 vCPUs (AMD EPYC).", "RPBE single point of a molecule in our DFT code, with a search for lower electronic states (8 atoms): 6 s on 8 vCPUs (AMD EPYC).", "HSE06-D3(BJ) single point of a molecule in our DFT code, with a search for lower electronic states (8 atoms): 13 s on 8 vCPUs (AMD EPYC).", "rev-vdW-DF2 single point in our DFT code, with a search for lower electronic states (158 atoms): 190 s on 16 vCPUs (AMD EPYC).", "RPBE single point in our DFT code, with a search for lower electronic states (158 atoms): 163 s on 16 vCPUs (AMD EPYC).", "HSE06-D3(BJ) single point in our DFT code, with a search for lower electronic states (158 atoms): 21 s on one H200.", "rev-vdW-DF2 single points on 3 structures in our DFT code, with a search for lower electronic states (166 atoms): 435 s on 16 vCPUs (AMD EPYC).", "RPBE single points on 3 structures in our DFT code, with a search for lower electronic states (166 atoms): 346 s on 16 vCPUs (AMD EPYC).", "HSE06-D3(BJ) single points on 3 structures in our DFT code, with a search for lower electronic states (166 atoms): 61 s on one H200.", "r²SCAN+rVV10 force constants by finite differences in our DFT code, 4 runs (158 to 166 atoms): 1,583 to 5,085 s each on 16 vCPUs (AMD EPYC).", "r²SCAN+rVV10 force constants by finite differences in our DFT code (8 atoms): 80 s on 8 vCPUs (AMD EPYC)."]}